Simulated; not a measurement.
{"formula": "RbCoC4O4", "space_group": "C2/c", "property": "relaxed structure and formation energy", "method": {"name": "r²SCAN", "program": "dft", "known_error": "On oxides and halides in our tests, it missed measured formation enthalpies by 0.07 eV per atom and volumes by 1% on average. Its competing phases and elements may have used any of our builds. Put on one zero, their energies agreed within 0.13 meV per atom in nine of ten, but about one magnetic run in fifty ended in another state."}, "notes": ["The hull is built from a list of measured and predicted phases of these elements, in the same method. Most of those were relaxed by a learned potential and then loosely by DFT, which in a few left the potential's cell as it was.", "In our tests the cohesive energies of 22 transition metals missed by 0.4 eV per atom on average, and a compound carries its elements' errors in proportion.", "A label such as C1 counts that element's sites, in the structure's order.", "Our list of phases has no other structure of this formula, so none was compared.", "The gap in r²SCAN is typically 20 to 30% too narrow, by our tests."], "values": {"formation_energy_eV_per_atom": -0.888, "energy_above_hull_meV_per_atom": 257, "cohesive_energy_eV_per_atom": 5.62, "band_gap_eV": 4.2, "gap_is_direct": true, "least_direct_gap_eV": 4.2, "density_g_per_cm3": 2.24, "volume_Å3_per_atom": 19.05, "magnetic_order": "none", "dimensions_of_bonding": 3, "is_polar": false, "nearest_neighbours_Å": {"C–O": 1.15, "Co–C": 1.73, "Rb–O": 2.91}, "neighbours": {"Rb": "7 O at 2.91 to 3.71 Å and 3 C (1 at 3.39, 1 at 3.41 and 1 at 3.48 Å) [4 more C at 3.80 to 3.88 Å]", "Co": "4 C (1 at 1.73, 2 at 1.74 and 1 at 1.75 Å) [CoC₄ tetrahedron, angles 104 to 116°]", "C1 and C2": "1 O at 1.15 to 1.16 Å and 1 Co at 1.74 to 1.75 Å (O–C–Co 178°)", "C3": "1 O at 1.16 Å, 1 Co at 1.73 Å (O–C–Co 177°) and 2 Rb at 3.39 and 3.48 Å", "C4": "1 O at 1.17 Å, 1 Co at 1.74 Å (O–C–Co 177°) and 1 Rb at 3.41 Å", "O1 and O2": "1 C at 1.15 to 1.16 Å and 1 Rb at 2.91 to 2.94 Å", "O3": "1 C at 1.16 Å and 3 Rb (1 at 2.92, 1 at 3.43 and 1 at 3.71 Å)", "O4": "1 C at 1.17 Å and 2 Rb at 2.97 and 3.21 Å"}, "shortest_distances_of_other_pairs_Å": {"Rb–Co": 3.91}, "lowest_mixture_of_other_formulas": [{"formula": "Rb2C2O5", "space_group": "P2_1", "share_of_atoms": 0.45, "formation_energy_eV_per_atom": -1.755, "structure_is_from": "our own calculations"}, {"formula": "C", "share_of_atoms": 0.29}, {"formula": "Co3O4", "space_group": "Fd-3m", "share_of_atoms": 0.21, "formation_energy_eV_per_atom": -1.364, "structure_is_from": "the Materials Project"}, {"formula": "CoCO3", "space_group": "R-3c", "share_of_atoms": 0.05, "formation_energy_eV_per_atom": -1.383, "structure_is_from": "the Materials Project"}], "energy_above_that_mixture_meV_per_atom": 257}, "measured": ["Measured at an unlisted temperature: a = 22.568 Å, b = 5.746 Å, c = 14.621 Å and β = 126.35° (Klüfers, Zeitschrift für Kristallographie 167, 253, 1984; COD 8104438). The relaxed volume is 0.2% smaller. In the measured cell, the relaxed fractional coordinates put every atom within 0.27 Å of its measured place.", "Measured: volume 19.09 Å³/atom (diffraction)."], "structure": {"cell": {"a": 22.287, "b": 5.852, "c": 14.389, "beta": 125.71}, "sites": [["Rb", "8f", 0.1721, 0.045, 0.0607], ["Co", "8f", 0.1243, 0.2909, 0.2626], ["C", "8f", 0.0393, 0.1674, 0.1566], ["C", "8f", 0.1081, 0.4573, 0.3465], ["C", "8f", 0.1518, 0.4851, 0.2033], ["C", "8f", 0.1863, 0.0722, 0.3421], ["O", "8f", 0.0176, 0.0887, 0.4122], ["O", "8f", 0.0969, 0.4276, 0.9001], ["O", "8f", 0.1711, 0.3782, 0.6672], ["O", "8f", 0.2261, 0.077, 0.8976]], "relaxed_in": "r²SCAN", "before_relaxation": {"source": "a measured one from the Crystallography Open Database", "space_group": "C2/c", "cell": {"a": 22.568, "b": 5.746, "c": 14.621, "beta": 126.35}, "sites": [["Rb", "8f", 0.1696, 0.0354, 0.0549], ["Co", "8f", 0.1241, 0.2838, 0.261], ["C", "8f", 0.0412, 0.1396, 0.1618], ["C", "8f", 0.1074, 0.458, 0.3433], ["C", "8f", 0.1444, 0.4829, 0.1944], ["C", "8f", 0.1898, 0.0744, 0.3425], ["O", "8f", 0.0138, 0.0469, 0.4029], ["O", "8f", 0.0955, 0.4259, 0.8932], ["O", "8f", 0.159, 0.3807, 0.6526], ["O", "8f", 0.2324, 0.0699, 0.899]]}}, "notes_on_the_results": {"notes": ["DFT reaches this structure both by itself and after a learned potential has taken the relaxation's first steps. No distortion of lower symmetry was looked for, except any that an order of spins or orbitals brings, so the crystal may be unstable against one.", "The formation energy is relative to bcc Rb, ferromagnetic fcc Co (lower in r²SCAN than its usual form), graphite and O₂ molecules.", "The relaxed crystal is itself among the listed phases, one from the Materials Project, and the Materials Project or the COD lists a sample in its space group.", "No moments survive from a start with parallel spins.", "The band gap is direct, at a point near k = (0.11, 0.41, 0). The valence bands are as high at the zone-boundary point k = (0.5, 0.5, −0.5), to within 0.01 eV. The conduction bands are as low at a point near k = (1, 0.38, 0), to within 0.01 eV. Here k is in the reciprocal axes of the conventional cell."]}, "run_times": {"relaxation_and_ground_state": ["The learned potential PET-OMat, first guess at the structure, which DFT may not use (40 atoms): 17 s on 4 vCPUs (Intel Xeon).", "r²SCAN single point, 5 runs (40 atoms): from 16 s to 18 s (both of those: 12 k-points, spin-polarised) on 16 vCPUs (AMD EPYC), summing to 83 s.", "r²SCAN relaxation, 3 runs (40 atoms): from 11 s (12 k-points, 2 steps) to 19 s (12 k-points, 7 steps) on 16 vCPUs (AMD EPYC), summing to 45 s.", "r²SCAN single point with band energies, 2 runs (40 atoms, 12 k-points): 15 s (bands at 25 k-points) and 31 s (bands at 61 k-points) on 16 vCPUs (AMD EPYC).", "Together these used 48 vCPU-minutes."]}}